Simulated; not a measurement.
{"formula": "Hf5TiN6", "space_group": "C2/m", "property": "surface energy and work function", "of": {"face": "(1 0 -1)", "termination": "Hf5TiN6, with Hf5TiN6 at 2.24 Å beneath it as cut"}, "method": {"name": "r²SCAN on a slab", "program": "dft", "known_error": "In our r²SCAN tests, work functions were 0.2 eV too low on average and up to 0.7 (37 faces of 16 crystals), and five elements' mean surface energies within 21% of measurement; compounds' are untested."}, "notes": ["The surface stress is rough: in our test on one face of a metal, it went from 0.8 to 1.9 N/m with the mesh and the thickness.", "The cut breaks 26.5 Hf–Hf (3.16 to 3.20 Å), 16.5 Hf–N (2.24 to 2.25 Å), 13.2 Hf–Ti (3.16 to 3.17 Å) and 3.3 Ti–N (2.23 Å) bonds per nm², for the two new faces together.", "The slab is bare and stoichiometric. A learned potential (PET-OMat) chose its cut and starting positions, from which r²SCAN relaxed it. A reconstruction may have been missed, and no other thickness was tried.", "The values leave out spin–orbit coupling."], "structure": {"cell": {"a": 5.496, "b": 9.52, "c": 5.494, "beta": 109.43}, "sites": [["Hf", "2a", 0, 0, 0], ["Hf", "4g", 0, 0.336, 0], ["Hf", "4h", 0, 0.1658, 0.5], ["Ti", "2d", 0, 0.5, 0.5], ["N", "4i", 0.2505, 0, 0.7484], ["N", "8j", 0.2488, 0.3336, 0.7483]], "relaxed_in": "r²SCAN", "starting_structure": "a calculated one from the Alexandria database", "slab": {"atoms": 60, "thickness_A": 11.2, "surface_cell": {"a": 6.35, "b": 9.52, "gamma": 90.0}}}, "values": {"surface_energy_J_per_m2": 1.62, "work_function_eV": 2.18, "tensile_surface_stress_averaged_over_directions_N_per_m": 4.6, "outer_atoms_move_out_from_slab_middle_A": {"N": 0.07, "Hf": -0.1, "Ti": -0.2}}, "ground_state": {"method": "r²SCAN", "program": "dft", "energy_above_hull_meV_per_atom": 40, "magnetic_order": "none"}, "run_times": {"this_property": ["The learned potential PET-OMat, first guess at the structure, which DFT may not use (12 atoms): 9 s on 4 vCPUs (Intel Xeon).", "The learned potential PET-OMat, screening and relaxations of candidate slabs, 3 runs (at most 112 atoms): from 24 s (1 face) to 4.5 min (17 faces) on 16 vCPUs, summing to 5.8 min.", "r²SCAN relaxation in a fixed cell, 3 runs (cell with vacuum): from 97 s (48 atoms, 28 k-points, 6 steps) to 2.0 min (60 atoms, 24 k-points, 6 steps) on 16 vCPUs, summing to 5.5 min.", "r²SCAN relaxation in a fixed cell (60 atoms, 30 k-points, cell with vacuum, 6 steps): 7 s on one H100 GPU.", "r²SCAN single point, 5 runs: from 74 s (12 atoms, 1,566 k-points) to 2.0 min (24 atoms, 780 k-points) on 16 vCPUs (AMD EPYC), summing to 8.1 min.", "r²SCAN single point, 2 runs: 4 s (12 atoms, 1,624 k-points) and 7 s (60 atoms, 56 k-points, cell with vacuum) on one H100 GPU.", "Together these used 5.2 vCPU-hours and 18 s of an H100.", "These runs were for 4 cuts of its faces together."]}}